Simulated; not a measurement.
{"formula": "Fe2IrZn", "space_group": "P4/mmm", "property": "orbital make-up of the electronic states", "method": {"name": "r²SCAN, with Löwdin's projections of the states", "program": "our DFT code", "known_error": "In our tests on 61 crystals, our DFT code and VASP agreed within 0.05 eV on a centre and 1 point on a share nine times in ten, but another choice of orbitals often changes a share by 10 to 60% of itself, and typically moves a centre by 0.1 eV, or by 0.3 for an early metal's d and 0.7 for a metal's p."}, "notes": ["Our DFT code projects the states on free atoms' orbitals, made orthogonal by Löwdin's method, and our own script averages over energy, so counts and shares are approximate.", "A shell's centre is the mean energy of the middle 80% of its filled states, over all its element's atoms, and its marks are the means around their 10% and 90% points. Its count includes its share of the bonds, so a formally empty shell has one too.", "In our tests against measurement (in arXiv:1505.05245 and arXiv:2007.11150), r²SCAN put the d states of Zn and Cd 1.6 to 3.2 eV too high.", "Energies are from the Fermi level, and states are counted down to −12 eV, or −17 for Zn 3d. A shell may have gaps between its marks, so its centre is a mean and needn't be a level. Weight in a distant band can pull a mark far out, and the centre too.", "Densities of states are of both spins, and are converged to about 5%, except beside narrow peaks and in dips. Those at the Fermi level are averaged over about 0.1 eV, so beside a steep edge they take in its tail.", "The rest of the states lies in shells that aren't named, such as most elements' outer s, or in no orbital, as between the atoms. Most metals' empty p shells aren't projected on, so their neighbours' counts and shares take in part of that weight.", "These states are calculated without spin–orbit coupling, which would split Ir 5d.", "The remaining notes are on the crystal's structure and ground state.", "r²SCAN puts the magnetic metals Cr, Fe and Co too low in energy beside many of their compounds, so one that has been made can seem unstable, most of all where that element is among its competing phases.", "r²SCAN can give a metal moments that are too large, or that the real one lacks, and can choose the wrong order."], "structure": {"cell": {"a": 3.665, "c": 3.87}, "sites": [["Fe", "2e", 0, 0.5, 0.5], ["Ir", "1a", 0, 0, 0], ["Zn", "1c", 0.5, 0.5, 0]], "relaxed_in": "r²SCAN", "starting_structure": "a calculated one from the Alexandria database"}, "values": {"filled_shells": {"Fe 3d": {"electrons_per_atom": 6.7, "centre_eV": -2.94, "lower_mark_eV": -5.0, "upper_mark_eV": -0.8}, "Ir 5d": {"electrons_per_atom": 8.3, "centre_eV": -3.02, "lower_mark_eV": -5.6, "upper_mark_eV": -1.0}, "Zn 3d": {"electrons_per_atom": 9.9, "centre_eV": -7.48, "lower_mark_eV": -7.7, "upper_mark_eV": -6.6}}, "states_at_the_fermi_level_per_eV_per_atom": 0.44, "mean_states_per_eV_per_atom_in_ranges_from_the_fermi_level": {"−1.5 to 0 eV": 0.87, "−0.3 to 0 eV": 0.5, "0 to 0.3 eV": 0.38, "0 to 1.5 eV": 0.61}, "shares_at_the_fermi_level_percent": {"Fe 3d": 52, "Ir 5d": 26, "Zn 3d": 1, "the rest": 22}, "states_at_the_fermi_level_per_eV_per_atom_of_its_element": {"Fe 3d": 0.45, "Ir 5d": 0.45, "Zn 3d": 0.014}}, "ground_state": {"method": "r²SCAN", "program": "our DFT code", "energy_above_hull_meV_per_atom": 61, "magnetic_order": "ferromagnetic"}, "notes_on_the_results": {"notes": ["Within 1.5 eV of the Fermi level the density of states, per eV and atom and averaged over about 0.1 eV, is highest (1.07) at −1.05 eV. Within 1.5 eV of the Fermi level it is lowest (0.37) at +0.20 eV."]}, "run_times": {"this_property": ["Our DFT code, r²SCAN single point with density of states (4 atoms, 900 k-points, 5,508-point k-mesh for the density of states, spin-polarised): 53 s on 4 vCPUs (Intel Xeon)."]}}